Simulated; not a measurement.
{"formula": "TlHoF6", "space_group": "R-3", "property": "effective masses", "method": {"name": "r²SCAN without spin–orbit coupling or phonons, as the bare bands' conductivity masses, averaged over each edge's carriers at 300 K", "program": "Our DFT code and BoltzTraP2 26.3.1", "known_error": "We have no test with 4f electrons in the core, and in our tests against HSE06 with spin–orbit coupling, r²SCAN's mean masses were 8% off for the electrons of 12 semiconductors and 13% off for the holes of nine, which were mostly too light."}, "notes": ["A carrier's mass is the harmonic mean over directions.", "The distance to the next band is the least at one k-point, among the states within 0.1 eV of the edge.", "Spin–orbit coupling on its heavy atoms can change the masses markedly.", "Real 4f levels, which are left out, can lie within the gap, and then take the place of a band edge.", "Coordinates of k are in the reciprocal axes of the conventional cell.", "The remaining notes are on the crystal's structure and ground state.", "Ho is calculated as trivalent, with its 4f electrons held in the core, so their moment and levels are left out. Its PAW file is pslibrary's, regenerated with an added f projector that was set by agreement with VASP.", "The gap in r²SCAN is usually too narrow, but the 4f levels that are left out, above all Pr's and Tb's, can really lie inside a wide gap, and make the real one narrower still.", "The ground state's values with spin–orbit coupling are our DFT code's without it, plus the changes that VASP finds in r²SCAN, since our DFT code can't add it with our PAW files that hold 4f electrons in the core."], "structure": {"cell": {"a": 5.934, "c": 14.96}, "sites": [["Tl", "3a", 0, 0, 0], ["Ho", "3b", 0, 0, 0.5], ["F", "18f", 0.0003, 0.4308, 0.2498]], "relaxed_in": "r²SCAN", "starting_structure": "a calculated one, made by putting other elements into a structure from the Materials Project or the Crystallography Open Database and relaxing it with the learned potential PET-OMat"}, "values": {"electron_mass_mₑ": 0.84, "electron_masses_by_direction_mₑ": {"in the ab plane": 0.85, "along c": 0.81}, "electron_density_of_states_mass_mₑ": 0.81, "effective_density_of_conduction_states_at_300_K_per_cm3": 1.8e+19, "conduction_bottom_at": "Γ", "distance_to_the_next_conduction_band_eV": 4.8, "hole_mass_mₑ": 1.7, "hole_masses_by_direction_mₑ": {"in the ab plane": 1.8, "along c": 1.6}, "hole_density_of_states_mass_mₑ": 11, "effective_density_of_valence_states_at_300_K_per_cm3": 8.6e+20, "valence_top_at": "zone-boundary point k = (0.5, 0, 0.5)", "distance_to_the_next_valence_band_eV": 0.0}, "ground_state": {"method": "r²SCAN", "program": "our DFT code", "energy_above_hull_meV_per_atom": 88, "magnetic_order_without_4f_moments": "none"}, "run_times": {"this_property": ["Our DFT code, r²SCAN single point with band energies, 2 runs (8 atoms, 4×4×4 k-mesh): 8 s (bands at 44 k-points) and 15 s (bands at 60 k-points) on 4 vCPUs (Intel Xeon).", "Our DFT code, r²SCAN single point with band energies, 4 runs (8 atoms, 4×4×4 k-mesh): from 6 s (bands at 297 k-points) to 9 s (bands at 267 k-points) on 16 vCPUs (Intel Xeon), summing to 30 s.", "BoltzTraP2, band interpolation and Boltzmann transport (8 atoms, 6 bands, 628 irreducible k-points): 27 s on 4 vCPUs (AMD EPYC).", "Together these used 11 vCPU-minutes."]}}